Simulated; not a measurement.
{"formula": "CaBiSe2F", "space_group": "P4/nmm", "property": "spin–orbit splittings at the band edges", "method": {"name": "r²SCAN with spin–orbit coupling", "program": "dft", "known_error": "In our tests on 11 semiconductors with no atom heavier than tellurium, r²SCAN's split-off energies were typically 5% under the measured ones (in Carrier and Wei, arXiv:cond-mat/0403409), while its gaps are usually too narrow, and its spin splittings have had only one test against measurement (Sakano et al., arXiv:1205.3005)."}, "notes": ["The bands, and so the gap, were made self-consistent with spin–orbit coupling, with no atom moved.", "The crystal has an inversion, which with time reversal keeps every level twofold, so no band's spins are split.", "Coordinates of k are in the reciprocal axes of the conventional cell.", "The remaining notes are on the crystal's structure and ground state.", "The ground state's two gaps alone don't show whether spin–orbit coupling has inverted the bands.", "Without spin–orbit coupling, the gap in r²SCAN+rVV10 of a compound of Pb, Bi or Po can be far wider than the real one, as it is in PbTe and Bi₂Te₃.", "With spin–orbit coupling a gap in r²SCAN+rVV10 is usually too narrow, unless the bands are inverted, so it needn't be nearer the real one than the gap without."], "caution": "Some of these results are doubtful; see the notes after them.", "structure": {"origin_choice": 2, "cell": {"a": 4.04, "c": 14.39}, "sites": [["Ca", "2c", 0.25, 0.25, 0.0877], ["Bi", "2c", 0.25, 0.25, 0.64], ["Se", "2c", 0.25, 0.25, 0.398], ["Se", "2c", 0.25, 0.25, 0.8228], ["F", "2a", 0.75, 0.25, 0]], "relaxed_in": "r²SCAN+rVV10", "starting_structure": "a calculated one from the Alexandria database"}, "values": {"r²SCAN_gap_without_the_coupling_eV": 0.86, "r²SCAN_gap_with_the_coupling_eV": 0.33, "valence_top_at": "near k = (0.46, 0, 0)", "conduction_bottom_at": "near k = (0.46, 0, 0)", "valence_spin_splitting_meV": 0, "valence_spin_splitting_coefficient_α_eV_Å": 0, "conduction_spin_splitting_meV": 0, "conduction_spin_splitting_coefficient_α_eV_Å": 0}, "ground_state": {"method": "r²SCAN+rVV10", "program": "dft", "energy_above_hull_meV_per_atom": 48, "magnetic_order": "none"}, "notes_on_the_results": {"notes": ["In so narrow a gap the coupling may have inverted the bands, which this calculation doesn't check.", "Without the coupling, neither edge is a threefold level that lies clear of the other bands, so no split-off energy is given."]}, "run_times": {"this_property": ["r²SCAN single point, 2 runs (10 atoms): 8 s (36 k-points) and 13 s (243 k-points) on 4 vCPUs (AMD EPYC).", "r²SCAN single point with band energies, 6 runs (10 atoms, 128 k-points): from 13 s (bands at 16 k-points) to 28 s (bands at 80 k-points) on 4 vCPUs (AMD EPYC), summing to 1.9 min.", "r²SCAN+SOC single point with band energies (10 atoms, 64 k-points, with a search for the band edges over many further k-points): 13 s on 16 vCPUs (AMD EPYC).", "Together these used 12 vCPU-minutes."]}}